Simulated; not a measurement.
{"material": "amorphous Hf₀.₈Si₀.₂O₁.₄₅N₀.₃₆ on SiGe", "family": "amorphous insulators on silicon, germanium and other cubic channels", "design": {"channel": "SiGe", "host": "Hf", "guest": "Si", "share": 0.2, "nitrogen": 0.2}, "what": "one cell of amorphous Hf₀.₈Si₀.₂O₁.₄₅N₀.₃₆", "formula": "Hf28N12O52Si7", "method": "Quenched from the melt with the learned potential PET-MAD, which also gave the vibrations, and relaxed with its cell in r²SCAN (our DFT code). The gap with vibrations is from one snapshot, so its difference from the gap at rest is noisy. A gap is at Γ. It passes over one filled level for every 20 anions, and up to as many empty ones that are spread over fewer than ten atoms. The optical permittivity is from r²SCAN in VASP.", "check_against_measurements": {"summary": "This method failed its check, against internal photoemission from one group on 12 channels and photoemission from seven groups on silicon. Between channels, a change in the insulator's conduction edge over the channel's valence edge was 0.68 eV off (root mean square), where 0.5 was allowed and predicting no change gives 0.70. A change of insulator was 0.69 eV off for electrons, against 0.64, and 0.87 for holes, against 0.92. Without silica, both were about twice as far off as predicting no change. Against internal photoemission, the conduction edges of insulators other than silica lay 0.5 eV too low on silicon, on average, and 0.5 eV too high on germanium. Barriers for holes were 0.7 eV too high on average, and Al₂O₃'s and HfO₂'s on silicon 0.9 to 2.3 eV too high. Nine of the alloy channels weren't compared, SiGe among them. The channel's gap, which the barrier for electrons subtracts, is unchecked, as are the density, the permittivity and the bonds.", "properties": {}}, "caveats": ["By our own rule, a cell is partly crystallised if its cations' strongest Bragg peak is over half a perfect crystal's. Glassy ones have 0.15 to 0.4 of it, and some lie between.", "The hybrid's gaps of these glasses can miss those of real films by about 2 eV either way. Silica's is 9.9 eV against a measured 8.9 (Afanas'ev and Stesmans, 2000)."], "quench_ps": 14.1, "partly_crystallised": false, "density_g_cm3": 7.984, "optical_permittivity_zz": 4.162, "gap_ev": {"r2scan": 3.821, "hse06": 4.763, "dielectric_dependent_pbe0": 5.435, "dielectric_dependent_pbe0_with_vibrations": 5.165}, "cations": {"Hf": {"anions_around": 6.393, "median_bond_angstrom": 2.136}, "Si": {"anions_around": 4.0, "median_bond_angstrom": 1.667}}, "largest_force_left_ev_angstrom": 0.011, "structure_from_learned_potential": {"lattice_angstrom": [[10.899, 0.0, 0.0], [0.0, 10.899, 0.0], [0.0, 0.0, 10.899]], "sites_fractional": [["Hf", 0.4806, 0.8189, 0.5711], ["O", 0.0648, 0.156, 0.9009], ["N", 0.7257, 0.5375, 0.1431], ["O", 0.7476, 0.0148, 0.2012], ["Hf", 0.4624, 0.9363, 0.939], ["Hf", 0.8081, 0.765, 0.4827], ["Si", 0.4041, 0.7354, 0.3292], ["Hf", 0.113, 0.6399, 0.2656], ["O", 0.339, 0.4648, 0.6167], ["N", 0.9072, 0.0059, 0.994], ["O", 0.5348, 0.8629, 0.7695], ["Hf", 0.5628, 0.3006, 0.3168], ["N", 0.8574, 0.0891, 0.7454], ["O", 0.0194, 0.6908, 0.9089], ["N", 0.6654, 0.9886, 0.9408], ["Hf", 0.2615, 0.1678, 0.9087], ["Hf", 0.2416, 0.6212, 0.6472], ["N", 0.5176, 0.4084, 0.9549], ["Hf", 0.6405, 0.701, 0.1382], ["Si", 0.0637, 0.4432, 0.4388], ["O", 0.8807, 0.2362, 0.1073], ["O", 0.1671, 0.3291, 0.4378], ["O", 0.3821, 0.6695, 0.4644], ["O", 0.624, 0.2682, 0.1263], ["Si", 0.8294, 0.5092, 0.5819], ["Hf", 0.0713, 0.5187, 0.9288], ["O", 0.7115, 0.7873, 0.3049], ["O", 0.9497, 0.7463, 0.3602], ["Hf", 0.5548, 0.6719, 0.8133], ["Hf", 0.7379, 0.1372, 0.0519], ["Hf", 0.3547, 0.4471, 0.4387], ["O", 0.4801, 0.8579, 0.3794], ["O", 0.6965, 0.5806, 0.8705], ["O", 0.0637, 0.7951, 0.1584], ["Hf", 0.3859, 0.1005, 0.1928], ["Hf", 0.1318, 0.1499, 0.3757], ["O", 0.8683, 0.8754, 0.6227], ["Hf", 0.237, 0.3928, 0.1455], ["O", 0.653, 0.9029, 0.5355], ["N", 0.592, 0.1008, 0.6868], ["Hf", 0.9711, 0.7604, 0.7546], ["N", 0.9321, 0.4047, 0.5196], ["O", 0.0522, 0.9427, 0.7885], ["O", 0.7805, 0.1938, 0.5535], ["O", 0.2121, 0.0511, 0.0693], ["Si", 0.8489, 0.2825, 0.4552], ["Hf", 0.6972, 0.9599, 0.7334], ["O", 0.4874, 0.6717, 0.2281], ["O", 0.1339, 0.2509, 0.2041], ["N", 0.005, 0.4868, 0.2993], ["O", 0.4242, 0.9321, 0.1302], ["O", 0.3094, 0.8155, 0.9634], ["Hf", 0.0268, 0.1377, 0.0953], ["O", 0.5245, 0.3256, 0.7108], ["O", 0.9121, 0.4447, 0.9421], ["Hf", 0.3885, 0.4078, 0.8152], ["Hf", 0.4342, 0.1738, 0.6235], ["O", 0.0245, 0.0304, 0.2472], ["O", 0.8827, 0.6399, 0.6335], ["O", 0.7457, 0.4264, 0.6662], ["O", 0.4301, 0.2664, 0.4606], ["N", 0.4356, 0.1477, 0.9973], ["O", 0.1043, 0.0449, 0.546], ["O", 0.2671, 0.5162, 0.2864], ["O", 0.2706, 0.0546, 0.3212], ["O", 0.728, 0.2607, 0.9041], ["Hf", 0.2199, 0.9338, 0.6751], ["O", 0.766, 0.5772, 0.456], ["Hf", 0.729, 0.4425, 0.9762], ["Hf", 0.918, 0.048, 0.5626], ["O", 0.8086, 0.8263, 0.8403], ["Hf", 0.9067, 0.8839, 0.2331], ["N", 0.7516, 0.3257, 0.3463], ["Hf", 0.6461, 0.9613, 0.3501], ["O", 0.3321, 0.7849, 0.6759], ["O", 0.1433, 0.563, 0.4857], ["O", 0.5194, 0.4639, 0.3718], ["Hf", 0.8169, 0.4907, 0.2958], ["O", 0.3062, 0.2367, 0.7425], ["O", 0.1424, 0.5579, 0.0983], ["Si", 0.9662, 0.0512, 0.8507], ["O", 0.3116, 0.005, 0.8226], ["O", 0.1149, 0.7742, 0.6394], ["O", 0.2693, 0.7677, 0.271], ["N", 0.243, 0.3603, 0.9581], ["O", 0.3682, 0.9991, 0.5785], ["O", 0.8002, 0.8048, 0.0868], ["N", 0.4034, 0.3028, 0.1868], ["Hf", 0.698, 0.2535, 0.7233], ["O", 0.5368, 0.105, 0.3074], ["O", 0.5917, 0.6871, 0.6314], ["Hf", 0.2343, 0.8682, 0.1084], ["O", 0.557, 0.7616, 0.9839], ["O", 0.9528, 0.1818, 0.4185], ["Si", 0.4893, 0.2909, 0.0486], ["O", 0.8384, 0.9545, 0.4093], ["O", 0.1346, 0.5342, 0.7582], ["Si", 0.7908, 0.898, 0.9702], ["O", 0.391, 0.5912, 0.803]]}, "structure_after_r2scan": {"lattice_angstrom": [[10.684, 0.07, -0.127], [0.07, 10.992, -0.006], [-0.127, -0.006, 10.972]], "sites_fractional": [["Hf", 0.4742, 0.8422, 0.5653], ["O", 0.0579, 0.152, 0.9003], ["N", 0.734, 0.5386, 0.1443], ["O", 0.7468, 0.0133, 0.1981], ["Hf", 0.457, 0.9374, 0.9377], ["Hf", 0.7825, 0.7612, 0.4916], ["Si", 0.4047, 0.7327, 0.3318], ["Hf", 0.1093, 0.6434, 0.263], ["O", 0.349, 0.4653, 0.6106], ["N", 0.9021, 0.0022, 0.99], ["O", 0.5296, 0.8701, 0.7642], ["Hf", 0.5677, 0.3011, 0.3159], ["N", 0.8511, 0.0885, 0.742], ["O", 0.0219, 0.6718, 0.8921], ["N", 0.6569, 0.9893, 0.941], ["Hf", 0.2554, 0.1777, 0.9114], ["Hf", 0.2546, 0.6235, 0.6467], ["N", 0.5059, 0.4159, 0.9595], ["Hf", 0.6379, 0.6968, 0.135], ["Si", 0.073, 0.4363, 0.4395], ["O", 0.875, 0.2327, 0.1059], ["O", 0.1762, 0.32, 0.4385], ["O", 0.3901, 0.6755, 0.4693], ["O", 0.6213, 0.2775, 0.1255], ["Si", 0.8348, 0.5065, 0.5796], ["Hf", 0.0826, 0.5046, 0.9312], ["O", 0.7034, 0.7857, 0.3026], ["O", 0.944, 0.726, 0.3464], ["Hf", 0.5897, 0.6856, 0.804], ["Hf", 0.7261, 0.1373, 0.0519], ["Hf", 0.361, 0.4429, 0.4376], ["O", 0.4751, 0.8607, 0.375], ["O", 0.7081, 0.5708, 0.874], ["O", 0.0621, 0.7969, 0.1538], ["Hf", 0.3784, 0.1058, 0.1904], ["Hf", 0.1325, 0.1371, 0.3767], ["O", 0.8566, 0.874, 0.6232], ["Hf", 0.2147, 0.3911, 0.1661], ["O", 0.6424, 0.9388, 0.5274], ["N", 0.586, 0.1098, 0.6944], ["Hf", 0.9637, 0.7604, 0.7547], ["N", 0.9383, 0.4017, 0.5167], ["O", 0.0461, 0.9384, 0.7903], ["O", 0.7768, 0.1976, 0.5496], ["O", 0.21, 0.0519, 0.0688], ["Si", 0.851, 0.2815, 0.4536], ["Hf", 0.6907, 0.9647, 0.7291], ["O", 0.4855, 0.6716, 0.2279], ["O", 0.13, 0.2347, 0.2149], ["N", 0.0216, 0.4727, 0.2944], ["O", 0.429, 0.9373, 0.1293], ["O", 0.3029, 0.8201, 0.9664], ["Hf", 0.0224, 0.1314, 0.0957], ["O", 0.5255, 0.3322, 0.712], ["O", 0.9185, 0.4332, 0.9417], ["Hf", 0.3904, 0.4236, 0.8079], ["Hf", 0.4288, 0.1841, 0.6296], ["O", 0.0207, 0.0235, 0.2476], ["O", 0.8867, 0.6353, 0.6342], ["O", 0.7507, 0.4262, 0.6631], ["O", 0.4388, 0.2652, 0.463], ["N", 0.4323, 0.1546, 0.0021], ["O", 0.0979, 0.0339, 0.5491], ["O", 0.2692, 0.5223, 0.2921], ["O", 0.27, 0.0398, 0.3176], ["O", 0.7233, 0.2593, 0.9048], ["Hf", 0.2129, 0.9325, 0.6802], ["O", 0.7671, 0.5734, 0.456], ["Hf", 0.7359, 0.4355, 0.9832], ["Hf", 0.9085, 0.0439, 0.5579], ["O", 0.794, 0.8196, 0.8421], ["Hf", 0.9037, 0.8753, 0.2352], ["N", 0.7591, 0.3294, 0.3398], ["Hf", 0.6408, 0.9624, 0.341], ["O", 0.3325, 0.7917, 0.6674], ["O", 0.1465, 0.5546, 0.4963], ["O", 0.527, 0.4628, 0.3738], ["Hf", 0.828, 0.4933, 0.2977], ["O", 0.3036, 0.2514, 0.752], ["O", 0.1349, 0.5594, 0.0992], ["Si", 0.9599, 0.0487, 0.8503], ["O", 0.3061, 0.0112, 0.8224], ["O", 0.1138, 0.7643, 0.6502], ["O", 0.2656, 0.7656, 0.2745], ["N", 0.2181, 0.3511, 0.9823], ["O", 0.3623, 0.0058, 0.5815], ["O", 0.7951, 0.8039, 0.0863], ["N", 0.3958, 0.3062, 0.1927], ["Hf", 0.7012, 0.2557, 0.7237], ["O", 0.5361, 0.1102, 0.3014], ["O", 0.6335, 0.7272, 0.6135], ["Hf", 0.2343, 0.8717, 0.1134], ["O", 0.5585, 0.7593, 0.9751], ["O", 0.952, 0.1752, 0.4206], ["Si", 0.4782, 0.3005, 0.0531], ["O", 0.8387, 0.9417, 0.4083], ["O", 0.2015, 0.5227, 0.7863], ["Si", 0.783, 0.8967, 0.9705], ["O", 0.4347, 0.6016, 0.7716]]}, "run_times": ["r²SCAN and HSE06 on the channel's crystal in our DFT code (8 atoms): 40 s on 16 vCPUs (AMD EPYC).", "melt, quench and vibrations of the glass with PET-MAD, 6 runs (99 atoms): 924 to 2,653 s each on 4 vCPUs (AMD EPYC, Intel Xeon).", "r²SCAN relaxation of the glass in our DFT code, 6 runs (99 atoms): 152 to 981 s each on 16 vCPUs (AMD EPYC, Intel Xeon).", "levels of the glass in our DFT code, once with HSE06 and twice with dielectric-dependent PBE0, 6 runs (99 atoms): 371 to 793 s each on 16 vCPUs (AMD EPYC, Intel Xeon).", "melt and quench of the insulator on the channel with PET-MAD, 10 runs (229 atoms): 506 to 1,579 s each on 16 vCPUs (AMD EPYC, Intel Xeon).", "r²SCAN relaxation of the stack in our DFT code, 10 runs (229 atoms): 292 to 938 s each on 16 vCPUs (AMD EPYC, Intel Xeon)."]}